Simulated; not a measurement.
{"fragment": "Cl", "formula": "Cl", "covered_by": "CH3*, 6 in the cell, or 5.2 a nm²", "face": "NiSi₂(111)", "about": "Part of a network of reactions for the thermal atomic layer deposition of NiSi2 on itself. The slab was cut from the crystal at rev-vdW-DF2's lattice (a = 5.437 Å), and is 10.9 Å thick, with its lowest 50% of atoms held and Si outermost. In rev-vdW-DF2 it had the lowest surface energy of 18 endings of 9 low-index faces that aren't polar, each in its smallest cell, at chemical potentials midway between those of the film's equilibria with its two neighbouring solids. In rev-vdW-DF2's tests of this slab with Cl, CO and an adatom, a finer k-mesh than the energies' moved an energy of adsorption by up to 0.02 eV (2.5%), a wider cell (where the site was the same) by 0.009 eV (1.1%), and more held layers by 0.01 eV (1.2%), where the percentages are of those energies' mean size.", "method": "Plane-wave PAW DFT in our DFT code. rev-vdW-DF2 made the structures and vibrations, from starts that learned potentials proposed, and r²SCAN+rVV10, optB88-vdW and RPBE are single points on those structures. optB88-vdW is close kin to rev-vdW-DF2, so their agreement shows little. RPBE has no dispersion, so it binds large fragments too weakly, to the slab and to each other. A star marks what is adsorbed. Energies are electronic, with no zero-point energy unless they say so. PET-MAD ran with D3 dispersion. The slab is Ni36Si72, with its lowest 54 atoms held, in a cell of 1.15 nm² by 27.5 Å, with a dipole correction. Its k-mesh is 2×2 shifted for structures and 3×3 shifted for energies, which are extrapolated from a Gaussian smearing of 0.2 eV. Each energy had a search for lower electronic states. rev-vdW-DF2's also tested for a magnet, and the other methods have spin only where it found one. In a bond or a structure the slab's atoms are marked (s) and the layer's (l), and z is from the slab's highest atom under the layer alone. Atoms count as bonded within 1.22 times the sum of their covalent radii plus 0.1 Å, and hollows of different stacking aren't told apart. Wavenumbers are with the slab held still, so by the reduced mass the stretch of a bond to one of its atoms is too low, by up to about half where that atom is much the lighter. The layer is held still too, so the stretch of a heavy atom's bond to one of its light atoms can be several times too low. The layer's copies are spectators, and whatever the equation names is added to them. Every structure has that same count, which stay whole on the slab but are arranged anew, and its energy is taken against the layer alone, as its own search arranged it, which needn't be the lowest way. What is added can squeeze the spectators into the rest of a small cell, which can cost more than on a wide face at this coverage. Only a metal atom that is added, bare or in a complex, may bond to spectators, and not if one of its ligands is their like. Any other bond to one counts as another species, and so as another step. Whether such a layer would form, or last at a process's temperature, isn't tested here.", "the_layer_alone_in_rev-vdW-DF2": {"copies_by_their_bonds": {"C to 1 Si": 6}}, "known_errors": ["Against 9 binding energies of H, O and small molecules on Ru, Rh and Ir, derived from measurements, the mean absolute error was 0.33 eV (29% of the mean size) in rev-vdW-DF2, 0.49 (43%) in r²SCAN+rVV10, 0.33 (29%) in optB88-vdW and 0.29 (25%) in RPBE. In rev-vdW-DF2, all of them were too strong. RPBE's error is mostly that of NH₃ and two alkanes, which it binds too weakly or not at all. In rev-vdW-DF2, 7 differences between them of over 0.2 eV (0.61 on average) were 25% off, and 100% had the right sign. So rev-vdW-DF2 missed our pass mark (0.2 eV and 25%, with differences under 50% off and 85% right in sign). Trends between faces are barely tested. No measured case had a halogen, a precursor or a large ligand, or was on Mo or a compound.", "That check is of clean faces. Among spectators only two values were checked, water's binding among O on Ru and CO's barrier to burning among O on Rh (with 0.44 of a layer, against the measured 0.5), and the mean absolute error was 0.18 eV (20% of the mean size) in rev-vdW-DF2, 0.33 (37%) in r²SCAN+rVV10, 0.18 (21%) in optB88-vdW and 0.27 (30%) in RPBE. These are too few for a pass.", "A lower arrangement may exist. A fragment that is no step's reactant has seldom had such a start.", "Of 161 random states and tops on covered faces, a search twice as long from another seed found one lower by over 0.1 eV for 29 (18%), by 1.12 eV at most, and only a higher one for 25. It found one for 1 of the 2 that had none.", "In 14 random cases with no spin in the narrower cells, VASP's r²SCAN+rVV10 gave the saddles' heights over their two ends within 0.008 eV of this program's on average (1.0% of their mean size), and 0.04 eV at worst."], "search": "The learned potential PET-MAD relaxed 65 starts, and then 32 changes to the lowest. Another learned potential relaxed the lowest again. DFT relaxed 3 of the proposed structures.", "reaction": "Cl(g) → Cl*", "its_energy_eV": {"covered": {"rev-vdW-DF2": -3.58, "r²SCAN+rVV10": -3.66, "optB88-vdW": -3.59, "RPBE": -3.05, "range": "0.61 eV, 18% of their mean size (0.08 eV without RPBE)", "signs": "agree"}, "clean": {"rev-vdW-DF2": -3.57, "r²SCAN+rVV10": -3.67, "optB88-vdW": -3.57, "RPBE": -3.21}}, "rise_from_the_clean_face_eV": {"rev-vdW-DF2": -0.01, "r²SCAN+rVV10": 0.02, "optB88-vdW": -0.03, "RPBE": 0.16, "range": "0.19 eV, of values near zero (0.05 eV without RPBE)", "signs": "too near zero to tell"}, "in_rev-vdW-DF2": {"bonded": "Cl to 1 Si", "bonded_on_the_clean_face": "Cl to 1 Si", "bonds_to_the_slab_Å": {"Cl1–Si(s)": [2.15]}, "bader_charge_e": -0.73, "work_function_eV": {"the_layer_alone": 4.17, "with_it": 4.36}, "to_the_nearest_spectators_Å": ["Cl1–H(l) 2.87", "Cl1–H(l) 2.87", "Cl1–H(l) 2.87"], "structure_Å": "Cl1 0.00 0.00 2.12; Si(s) 0.00 0.00 -0.03; H(l) -1.19 2.61 2.29; H(l) -2.86 -0.27 2.29; H(l) 1.19 2.61 2.29"}, "run_times": ["a search for a fragment's layers with the learned potential PET-MAD (180 atoms): 7,710 s on 16 vCPUs (AMD EPYC).", "anneals by molecular dynamics, and relaxations with a learned potential, and not DFT (132 atoms): 97 s on one shared H100.", "relaxations with a learned potential, and not DFT, 2 runs (132 to 133 atoms): 1 s each on one shared H100.", "rev-vdW-DF2 relaxation of a slab in our DFT code, 6 runs (132 to 133 atoms): 64 to 113 s each on 16 vCPUs (AMD EPYC, Intel Xeon).", "rev-vdW-DF2 single point on a slab in our DFT code, with a search for lower electronic states, 3 runs (132 to 133 atoms): 97 to 1,128 s each on 16 vCPUs (AMD EPYC, Intel Xeon).", "a search for a fragment's poses with the learned potential PET-MAD (109 atoms): 105 s on 16 vCPUs (AMD EPYC).", "a search for a fragment's poses among spectators with the learned potential PET-MAD (133 atoms): 305 s on 16 vCPUs (AMD EPYC).", "r²SCAN+rVV10 single point on a slab in our DFT code, with a search for lower electronic states, 2 runs (132 to 133 atoms): 200 to 746 s each on 16 vCPUs (AMD EPYC, Intel Xeon).", "optB88-vdW single point on a slab in our DFT code, with a search for lower electronic states, 2 runs (132 to 133 atoms): 85 to 129 s each on 16 vCPUs (AMD EPYC, Intel Xeon).", "RPBE single point on a slab in our DFT code, with a search for lower electronic states, 2 runs (132 to 133 atoms): 44 to 65 s each on 16 vCPUs (AMD EPYC).", "rev-vdW-DF2 force constants of an adsorbate by finite differences in our DFT code (133 atoms): 156 s on 16 vCPUs (Intel Xeon)."]}